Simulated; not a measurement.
{"formula": "Ba2MgO3", "space_group": "C2/c", "property": "Seebeck coefficient against doping and temperature", "of": {"carriers": "holes"}, "method": {"name": "Boltzmann equation at a constant relaxation time, on r²SCAN's bands with spin–orbit coupling", "program": "The DFT code and BoltzTraP2 26.3.1", "known_error": "In our only tests with gaps over 1 eV in r²SCAN, on three oxides and TiCoSb, whose gaps reach 2.2 eV, it fell short of all 14 measured coefficients, typically by a third. Our checks add no k-points between the lines that a note describes, so a value can occasionally be off by several times what they show, above all where many bands cross near an edge, as in a supercell."}, "notes": ["Each mass is that of one parabolic band with as many holes and the same conductivity or Seebeck coefficient.", "The values without an axis are for grains of all orientations side by side. In so low a symmetry the axes are the conductivity's principal ones, which are found anew at each doping and temperature.", "While one sign of carrier conducts, the coefficient depends on how the relaxation time changes with energy, and not on its length. The second set of values has scattering in proportion to the density of states, which in doped crystals missed measurements by more, nearly always falling short, and sometimes had the wrong sign.", "Doping only moves the Fermi level in the static crystal's bands, which is crude at 10²¹ per cm³. Phonon drag and polarons are left out, and whether the crystal can be so doped or so heated isn't calculated.", "The remaining notes are on the crystal's structure and ground state.", "The gap in r²SCAN is typically 20 to 30% too narrow, by our tests."], "caution": "Some of these results are doubtful; see the notes after them.", "values": {"net_doping_per_cm3": [1e+18, 1e+19, 1e+20, 1e+21], "seebeck_coefficient_microvolt_per_K": {"300 K": [700, 502, 309, 137], "600 K": [802, 603, 406, 213], "900 K": [858, 660, 462, 267]}, "seebeck_coefficient_with_scattering_by_density_of_states_microvolt_per_K": {"300 K": [607, 409, 215, 47], "600 K": [723, 525, 327, 137], "900 K": [789, 591, 393, 199]}, "seebeck_coefficient_by_axis_microvolt_per_K": {"best conducting": {"300 K": [694, 496, 302, 126], "600 K": [780, 581, 383, 188], "900 K": [828, 629, 431, null]}, "second": {"300 K": [695, 497, 305, null], "600 K": [843, 645, 448, 262], "900 K": [906, 708, 510, 313]}, "third": {"300 K": [728, 530, null, 152], "600 K": [null, null, null, null], "900 K": [null, null, null, null]}}, "conductivity_over_relaxation_time_1e18_per_ohm_m_s": {"300 K": [0.0074, 0.073, 0.71, 5.4], "600 K": [0.0035, 0.035, 0.34, 3.0], "900 K": [0.0022, 0.022, 0.22, 2.0]}, "conductivity_over_relaxation_time_by_axis_1e18_per_ohm_m_s": {"best conducting": {"300 K": [0.013, 0.13, 1.2, 9.4], "600 K": [0.0055, 0.055, 0.54, 4.6], "900 K": [0.0031, 0.031, 0.31, null]}, "second": {"300 K": [0.0051, 0.051, 0.48, null], "600 K": [0.0028, 0.028, 0.28, 2.6], "900 K": [0.0022, 0.022, 0.22, 2.1]}, "third": {"300 K": [0.004, 0.04, null, 3.4], "600 K": [null, null, null, null], "900 K": [null, null, null, null]}}, "fermi_level_below_the_valence_band_top_eV": {"300 K": [-0.15, -0.09, -0.03, 0.05], "600 K": [-0.38, -0.26, -0.14, -0.01], "900 K": [-0.63, -0.45, -0.27, -0.09]}, "conductivity_mass_in_electron_masses": {"300 K": [3.8, 3.8, 4.0, 5.2], "600 K": [8.1, 8.1, 8.2, 9.3], "900 K": [13, 13, 13, 14]}, "seebeck_mass_in_electron_masses": {"300 K": [5.0, 5.0, 5.1, 5.4], "600 K": [5.4, 5.4, 5.4, 5.4], "900 K": [5.6, 5.6, 5.6, 5.6]}, "highest_power_factor_over_relaxation_time_1e10_W_per_m_K2_s": {"300 K": 11, "600 K": 14, "900 K": 15}, "doping_at_that_power_factor_per_cm3": {"300 K": 6e+20, "600 K": 1e+21, "900 K": 1e+21}, "seebeck_coefficient_at_that_power_factor_microvolt_per_K": {"300 K": 169, "600 K": 213, "900 K": 267}, "gap_of_these_bands_eV": 4.1}, "structure": {"cell": {"a": 5.905, "b": 11.415, "c": 12.616, "beta": 93}, "sites": [["Ba", "8f", 0.2358, 0.2054, 0.3496], ["Ba", "8f", 0.2417, 0.1064, 0.9247], ["Mg", "8f", 0.2342, 0.4992, 0.8342], ["O", "4e", 0, 0.002, 0.25], ["O", "4e", 0, 0.413, 0.25], ["O", "8f", 0.1758, 0.3319, 0.8677], ["O", "8f", 0.2214, 0.0973, 0.5368]], "relaxed_in": "r²SCAN", "starting_structure": "a calculated one from the Materials Project"}, "ground_state": {"method": "r²SCAN", "program": "dft", "energy_above_hull_meV_per_atom": 31, "magnetic_order": "none"}, "notes_on_the_results": {"notes": ["The bands have a gap of 4.10 eV, against a gap of 4.11 eV without spin–orbit coupling.", "The sums count the calculated bands' states within 1.2 eV of the band edges, with BoltzTraP2's limit on the Fermi function's argument (fd._FD_XMAX) set to 60. For the second set, our script finds the mean squared velocity at each energy in bins of 0.005 meV, on up to eight randomly shifted k-meshes.", "BoltzTraP2 interpolated the bands from 376 k-points that symmetry leaves distinct, and misses further points near the edges by about 1 meV. The crystal's lattice planes lie up to 12.6 Å apart, so each k-point near a band edge was put on a line of 12 across the zone, at right angles to those planes. As a check, the sums were repeated with lines of half as many, and with a Fourier series that is smoother from one line to the next, each time with other random shifts. That changes the given tables of Seebeck coefficients and conductivities by 5% or less, with a coefficient's size taken as at least 86 μV/K and at most 500. Any that it changes by over 5%, or doesn't give, is null, as is an axis's coefficient wherever its conductivity is. So is any mass or power factor that rests on one, or itself changes by over 10%, or whose best doping isn't settled.", "The highest power factor is sought among the dopings of 10¹⁷ to 10²¹ per cm³ that give the coefficient the carriers' own sign, and leave the Fermi level within 0.5 eV of the gap. At 600 and 900 K it is still rising at one of those limits."]}, "run_times": {"this_property": ["r²SCAN+SOC single point with band energies, 5 runs (24 atoms, 24 k-points): from 14 s (bands at 10 k-points) to 12 min (bands at 126 k-points) on 16 vCPUs, summing to 20 min.", "BoltzTraP2, band interpolation and Boltzmann transport, 3 runs (24 atoms, 32 bands): from 33 s (205 irreducible k-points) to 41 s (376 irreducible k-points) on 4 vCPUs (Intel Xeon), summing to 1.8 min.", "Together these used 5.5 vCPU-hours."]}}